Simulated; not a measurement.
{"formula": "PrFeGe2O7", "space_group": "P2_1/c", "property": "magnetic ground state among collinear orders", "method": {"name": "r²SCAN+U (U = 2.5 eV on Fe)", "program": "our DFT code", "known_error": "On oxides and halides with a U in our tests, it told rightly whether a magnet has a net moment or is an antiferromagnet in 158 of 184, missed measured ordered moments by 0.3 μB on average, and gave an order to 10 of 11 that really have none. Its competing phases and elements may have used any of our builds. Put on one zero, their energies agreed within 0.13 meV per atom in nine of ten, but about one magnetic run in fifty ended in another state."}, "notes": ["The moments are spins alone, and a site's is that within a sphere whose radius is about 0.4 of its atom's shortest bond.", "A label such as O1 counts that element's sites, in the structure's order.", "Pr is calculated as trivalent, with its 4f electrons held in the core, so their moment and levels are left out. Its PAW file is pslibrary's, regenerated with an added f projector that was set by agreement with VASP.", "Pr's filled 4f level can really lie above the anions' bands, and narrow the gap greatly.", "In our tests on oxides, the gap in r²SCAN with a U missed measured ones by 0.5 eV on average, and was about as often too wide as too narrow."], "caution": "Some of these results are doubtful; see the notes after them.", "values": {"magnetic_order_without_4f_moments": "antiferromagnetic", "kind_of_order_is_decided_in_this_method": true, "net_moment_without_4f_moments_μB_per_formula_unit": 0.0, "site_moments_without_4f_moments_μB": {"Fe": [3.91, -3.91], "O1": [0.1, -0.1], "O2": [0.08, -0.08], "O3": [0.1, -0.1], "O4": [0.09, -0.09], "O7": [0.13, -0.13]}, "list_of_orders": [{"order": "the ground state's order (spins opposed in half of the Fe–Fe pairs at 4.71 Å, all at 5.57 Å and all at 6.43 Å)", "energy_meV_per_magnetic_atom": -4.6}, {"order": "spins opposed in half of the Fe–Fe pairs at 4.71 Å, none at 5.57 Å and all at 6.43 Å", "energy_meV_per_magnetic_atom": -4.5}, {"order": "spins opposed in half of the Fe–Fe pairs at 4.71 Å, none at 5.57 Å and none at 6.43 Å", "energy_meV_per_magnetic_atom": -4.4}, {"order": "spins opposed in half of the Fe–Fe pairs at 4.71 Å, all at 5.57 Å and none at 6.43 Å", "energy_meV_per_magnetic_atom": -4.3}, {"order": "spins opposed in all of the Fe–Fe pairs at 4.71 Å, all at 5.57 Å and all at 6.43 Å", "energy_meV_per_magnetic_atom": -3.6}, {"order": "parallel spins", "energy_meV_per_magnetic_atom": 0}]}, "structure": {"cell": {"a": 7.285, "b": 6.654, "c": 13.047, "beta": 117.31}, "sites": [["Pr", "4e", 0.237, 0.1471, 0.4764], ["Fe", "4e", 0.2124, 0.103, 0.7323], ["Ge", "4e", 0.2157, 0.6574, 0.4603], ["Ge", "4e", 0.2959, 0.5898, 0.72], ["O", "4e", 0.0091, 0.668, 0.9228], ["O", "4e", 0.1532, 0.6872, 0.1858], ["O", "4e", 0.2071, 0.0455, 0.8741], ["O", "4e", 0.2172, 0.1064, 0.2795], ["O", "4e", 0.2519, 0.5033, 0.5795], ["O", "4e", 0.4099, 0.6761, 0.9843], ["O", "4e", 0.4369, 0.1263, 0.6963]], "relaxed_in": "r²SCAN+U (U = 2.5 eV on Fe)", "starting_structure": "a calculated one from the Materials Project"}, "ground_state": {"method": "r²SCAN+U", "program": "our DFT code", "energy_above_hull_meV_per_atom": 0}, "notes_on_the_results": {"notes": ["By their coarse meshes of k-points, the list's energies can be several meV off.", "Spins are opposed in half of the Fe–Fe pairs at 4.71 Å and in half at 5.20 Å.", "This is the lowest state found from 14 collinear starts. The list's distances and energies, per Fe, are from rougher runs with fewer k-points, on the structure relaxed from parallel spins. With the full k-points, and relaxed only where that promised a gain, this state lies 4.6 meV per Fe below parallel spins. Relaxing this order promised next to no gain, so its structure is the one to which the parallel start relaxed. The list leaves out further states, from −3.6 up."]}}